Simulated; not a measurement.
{"formula": "Na2LiGdI6", "space_group": "C2", "property": "Mössbauer parameters", "of": {"nucleus": "155Gd"}, "method": {"name": "r²SCAN+rVV10", "program": "dft", "known_error": "In our tests its isomer shifts missed 17 measured ones by 0.02 mm/s on average, of a range of 0.7."}, "notes": ["The parameters are for atoms at rest. Velocities are for the γ ray of 86.5 keV. The coupling is eQVzz, for the ground level's tabulated quadrupole moment Q of +1270 mb (Stone, IAEA, INDC(NDS)-0833, 2021).", "The isomer shift is against a source in SmPd₃, from the density at the nucleus by a straight line that is fitted to the measured shifts of 17 sites. Thirteen of those sites are in closely related silicides, and none is in an oxide. In our tests on three metals, Vzz was 0.4 to 1.6 times the measured one.", "Spin–orbit coupling is left out, which can move the gradients at and beside Gd and I. In our tests it moved some heavy elements' by next to nothing, and Bi's in Bi₂Se₃ by over half.", "The gradients are those of the magnetic state, whose order, uneven filling of the orbitals or slight distortion can give a site a gradient or an asymmetry that the structure's symmetry forbids.", "The remaining notes are on the crystal's structure and ground state.", "The gap of a halide in r²SCAN+rVV10 is typically 25 to 35% too narrow, by our tests.", "With spin–orbit coupling a gap in r²SCAN+rVV10 is usually too narrow, so it needn't be nearer the real one than the gap without.", "r²SCAN+rVV10 can choose the wrong magnetic order, or give one to a crystal that really has none."], "caution": "The crystal's structure or ground state is in some doubt; see the notes after the results.", "values": {"sites": {"Gd": {"isomer_shift_mm_per_s": 0.53, "quadrupole_coupling_mm_per_s": -0.59, "Vzz_1e21_V_per_m2": -1.35, "asymmetry": 0.21, "Vzz_axis": "towards a neighbouring I"}}}, "structure": {"cell": {"a": 7.632, "b": 13.127, "c": 7.721, "beta": 110.02}, "sites": [["Na", "2a", 0, 0, 0], ["Na", "2b", 0, 0.4977, 0.5], ["Li", "2a", 0, 0.6625, 0], ["Gd", "2a", 0, 0.333, 0], ["I", "4c", 0.2405, 0.5011, 0.2433], ["I", "4c", 0.2399, 0.6727, 0.7593], ["I", "4c", 0.2447, 0.3266, 0.7584]], "relaxed_in": "r²SCAN+rVV10", "starting_structure": "a calculated one, made by putting other elements into a structure from the Materials Project or the Crystallography Open Database and relaxing it with the learned potential PET-OMat"}, "ground_state": {"method": "r²SCAN+rVV10", "program": "dft", "energy_above_hull_meV_per_atom": 8, "magnetic_order": "ferromagnetic", "kind_of_order_is_decided_in_this_method": false}, "notes_on_the_results": {"notes": ["No hyperfine field is given, since in our tests at Eu and Gd its contact part was 3 to 8 times the whole measured field.", "The remaining notes are on the crystal's structure and ground state.", "The magnetic order is undecided, since the lowest states are too close to rank with confidence. The spins lie 7.6 Å or more apart and hardly couple, so they would be paramagnetic at all but the lowest temperatures."]}, "run_times": {"this_property": ["r²SCAN+rVV10 single point with electric field gradients (10 atoms, 180 k-points, spin-polarised): 2.1 min on 16 vCPUs (Intel Xeon)."]}}